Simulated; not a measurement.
{"formula": "Sr2InTaO6", "space_group": "I4/m", "property": "band gap", "method": {"name": "HSE06, without phonons or spin–orbit coupling, but for the values that name the coupling", "program": "dft"}, "notes": ["The change that spin–orbit coupling makes to the gap is from HSE06 made self-consistent with it.", "Coordinates of k are in the reciprocal axes of the conventional cell.", "The remaining notes are on the crystal's structure and ground state.", "A real form can lie above another if it is made at high pressure or temperature. DFT can also misrank two forms, as r²SCAN puts rutile above anatase, and hcp Co above bcc."], "structure": {"cell": {"a": 5.707, "c": 8.248}, "sites": [["Sr", "4d", 0, 0.5, 0.25], ["In", "2a", 0, 0, 0], ["Ta", "2b", 0, 0, 0.5], ["O", "4e", 0, 0, 0.2596], ["O", "8h", 0.2063, 0.3144, 0]], "relaxed_in": "r²SCAN", "starting_structure": "a calculated one from the Materials Project"}, "values": {"band_gap_eV": 5.92, "gap_type": "direct", "valence_top_at": "zone-boundary point k = (0.5, 0.5, 0)", "conduction_bottom_at": "zone-boundary point k = (0.5, 0.5, 0)", "least_direct_gap_eV": 5.92, "band_gap_with_spin_orbit_eV": 5.9, "least_direct_gap_with_spin_orbit_eV": 5.9}, "measured": ["Measured on Sr2TaInO6 (P21/c): band gap 3.84 eV (powder, diffuse reflectance)."], "ground_state": {"method": "r²SCAN", "program": "dft", "energy_above_hull_meV_per_atom": 7, "band_gap_eV": 4.85, "band_gap_with_spin_orbit_eV": 4.81, "magnetic_order": "none"}, "notes_on_the_results": {"notes": ["The remaining notes are on the crystal's structure and ground state.", "The crystal lies 7 meV per atom above another structure of this formula, a measured one (COD 1544359) in space group P2_1/c."], "on_the_method": {"known_error": "In our tests on 35 oxides of early transition metals to which it gave over 4 eV, HSE06's gap was always wider than the measured one, mostly an edge of absorption, by 1.0 eV on average."}}, "run_times": {"this_property": ["HSE06 single point with band energies, 2 runs (10 atoms): 5 s (3×3×3 k-mesh, bands at 1 k-point) and 12 s (4×4×4 k-mesh, bands at 3 k-points) on 16 vCPUs (AMD EPYC).", "HSE06+SOC single point with band energies (10 atoms, 3×3×3 k-mesh, bands at 1 k-point): 24 s on 16 vCPUs (AMD EPYC).", "Together these used 11 vCPU-minutes."]}}